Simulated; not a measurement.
{"formula": "Na2PbNpS4", "space_group": "P2/m", "property": "refractive index and optical absorption", "method": {"name": "r²SCAN by independent particles, moved to HSE06's gap, without excitons, local fields, phonons or spin–orbit coupling", "program": "dft", "known_error": "We have no test on magnets, and in our tests on 54 other crystals with direct gaps over 1.2 eV, it missed the refractive index measured below the gap by 3% on average."}, "notes": ["In a magnet one shift for all transitions is crude, and those within an ion's own shell, which colour many such crystals, are missing. With Pb and Np, spin–orbit coupling could lower the edge by anything from almost nothing to about 1.2 eV, and no value from this spectrum is corrected for that. If p, d or f levels of Pb and Np form a band edge, spin–orbit coupling mixes them, which can brighten a weak or forbidden transition, though not one that parity forbids, and can shrink the spread between polarisations. r²SCAN misplaces the f levels of Np, so the transitions from or to them are unreliable.", "Spin–orbit coupling, which is left out, splits a partly filled f shell, and may change the gap and this spectrum markedly.", "The onsets share the error of HSE06's gap. We have no test on such magnets, and in our tests on four magnetic dioxides of actinides HSE06 missed the measured gap by 0.3 eV on average.", "The remaining notes are on the crystal's structure and ground state.", "A partly filled 5f shell has several states in r²SCAN, and a calculation can end in one that is up to 0.1 eV per atom above the lowest, with another gap and another ranking of the magnetic orders.", "The ground state's moments on neptunium are the spins alone, without the orbital moments that spin–orbit coupling brings. The real moments on neptunium, and their order, may be quite different, or they may vanish.", "r²SCAN puts the filled 5f levels of neptunium too high and the empty ones too low, so the real gap may be much wider than r²SCAN's.", "r²SCAN can choose the wrong magnetic order, or give one to a crystal that really has none."], "caution": "Some of these results are doubtful; see the notes after them.", "values": {"refractive_index_at_long_wavelengths": 2.44, "electronic_permittivity": 5.95, "refractive_index_at_589_nm": 2.64, "refractive_index_at_589_nm_by_polarisation": {"nearly perpendicular to the bc plane": 2.42, "along b": 2.71, "at 4° from c": 2.79}, "birefringence_at_long_wavelengths": 0.264, "birefringence_at_589_nm": 0.364, "abbe_number": null, "onset_of_direct_absorption_at_1_per_μm_eV": 1.98, "onset_above_band_gap_eV": 0.3, "onset_of_direct_absorption_at_10_per_μm_eV": 3.53, "direct_absorption_at_589_nm_per_μm": 3.2, "efficiency_of_an_ideal_solar_cell_0.5_μm_thick_by_direct_absorption_percent": 19.2}, "structure": {"cell": {"a": 6.979, "b": 4.083, "c": 7.219, "beta": 109.43}, "sites": [["Na", "1a", 0, 0, 0], ["Na", "1f", 0, 0.5, 0.5], ["Pb", "1e", 0.5, 0.5, 0], ["Np", "1g", 0.5, 0, 0.5], ["S", "2m", 0.2662, 0, 0.7258], ["S", "2n", 0.2698, 0.5, 0.2739]], "relaxed_in": "r²SCAN", "starting_structure": "a calculated one from the Alexandria database"}, "ground_state": {"method": "r²SCAN", "program": "dft", "energy_above_hull_meV_per_atom": 20, "magnetic_order": "antiferromagnetic", "kind_of_order_is_decided_in_this_method": false}, "notes_on_the_results": {"notes": ["Every transition is moved up by 0.83 eV, which makes the least direct gap 1.84 eV, as in HSE06. The band gap in HSE06 is 1.68 eV, and without phonons nothing is absorbed between the two.", "The transition across r²SCAN's least direct gap is forbidden or nearly so: its Kane energy 2|p|²/m is under 0.01 eV. The first transition at that point whose mean Kane energy is 1 eV or more lies 2.56 eV higher.", "Some polarisation reaches 1 per μm at 1.95 eV, and at 2.61 eV all of them do, a spread of 0.66 eV. The first polarisation lies at 7° from c and the last nearly perpendicular to the bc plane, 87° apart.", "Up to 9 eV, the mean ε₂, smoothed by 0.1 eV, has peaks of 0.69 at 2.2 eV, 1.1 at 2.7 eV and 11 at 6.1 eV.", "Light of 589 nm lies above the direct gap, so the index there is the real part of a complex one, which we haven't tested and which can change fast with the wavelength. The mean index rises by 0.0589 from 656 to 486 nm, for an Abbe number of 27.9, which doesn't count, since the crystal absorbs at or near those wavelengths.", "Sunlight (AM1.5G) offers 23.1 mA/cm² above the band gap of 1.68 eV, of which a film 500 nm thick on a mirror, with no reflection at its front, absorbs 15.2 by direct transitions. With only the radiative loss of a perfect absorber with that gap, a film's efficiency would be 19.2%.", "The remaining notes are on the crystal's structure and ground state.", "The magnetic order is undecided, since the lowest states are too close to rank with confidence.", "The gap depends on the order: in r²SCAN and on the same k-points, another state, with a net moment of 3.0 μB per formula unit, has a gap that is 0.13 eV narrower."]}, "run_times": {"this_property": ["HSE06 single point with band energies, 2 runs (16 atoms, 30 k-points, bands at 8 k-points, spin-polarised): 14 to 16 min each on 16 vCPUs (Intel Xeon).", "PBEsol+U single point, 2 runs (16 atoms, 8 k-points, spin-polarised): 15 to 48 s each on 4 vCPUs (Intel Xeon).", "PBEsol+U search for the lowest filling of the orbitals (16 atoms, 8 k-points, spin-polarised, light settings): 87 s on 4 vCPUs (Intel Xeon).", "r²SCAN single point with independent-particle optics, 2 runs (16 atoms, 112 k-points, spin-polarised): 1.9 min (1 k-point for the optics, 48 empty bands) and 17 min (96 empty bands, k·p interpolation between the k-points) on 16 vCPUs (Intel Xeon).", "Together these used 13 vCPU-hours."]}}